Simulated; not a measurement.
{"formula": "Na2LiTlCl6", "space_group": "R3", "property": "effective masses", "method": {"name": "r²SCAN+rVV10 without spin–orbit coupling or phonons, as the bare bands' conductivity masses, averaged over each edge's carriers at 300 K", "program": "The DFT code and BoltzTraP2 26.3.1", "known_error": "We have no test on bands as narrow as its holes', whose masses depend strongly on the functional, and whose real carriers often hop as small polarons, while in our tests the electrons' masses of 12 semiconductors were 8% off HSE06's."}, "notes": ["A carrier's mass is the harmonic mean over directions.", "The distance to the next band is the least at one k-point, among the states within 0.1 eV of the edge.", "A density-of-states mass gives the effective density of states at 300 K, and can lie under the conductivity mass where a band isn't parabolic.", "Coordinates of k are in the reciprocal axes of the conventional cell.", "The remaining notes are on the crystal's structure and ground state.", "The gap of a halide in r²SCAN+rVV10 is typically 25 to 35% too narrow, by our tests."], "structure": {"cell": {"a": 6.607, "c": 19.623}, "sites": [["Na", "3a", 0, 0, 0], ["Na", "3a", 0, 0, 0.4966], ["Li", "3a", 0, 0, 0.6737], ["Tl", "3a", 0, 0, 0.319], ["Cl", "9b", 0.0081, 0.6455, 0.069], ["Cl", "9b", 0.0115, 0.341, 0.2522]], "relaxed_in": "r²SCAN+rVV10", "starting_structure": "a calculated one from the Alexandria database"}, "values": {"electron_mass_mₑ": 1.7, "electron_masses_by_direction_mₑ": {"in the ab plane": 1.6, "along c": 1.7}, "electron_density_of_states_mass_mₑ": 1.4, "effective_density_of_conduction_states_at_300_K_per_cm3": 4.1e+19, "conduction_bottom_at": "Γ", "distance_to_the_next_conduction_band_eV": 4.11, "hole_mass_mₑ": 5.3, "hole_masses_by_direction_mₑ": {"in the ab plane": 3.9, "along c": 20}, "hole_density_of_states_mass_mₑ": 16, "effective_density_of_valence_states_at_300_K_per_cm3": 1.6e+21, "valence_top_at": "near k = (0.29, −0.14, 0.2)", "distance_to_the_next_valence_band_eV": 0.0}, "ground_state": {"method": "r²SCAN+rVV10", "program": "dft", "energy_above_hull_meV_per_atom": 9, "magnetic_order": "none"}, "run_times": {"this_property": ["r²SCAN+rVV10 single point with band energies, 2 runs (10 atoms, 50 k-points): 6 s (bands at 1 k-point) and 28 s (bands at 43 k-points) on 4 vCPUs.", "r²SCAN+rVV10 single point with band energies, 5 runs (10 atoms, 50 k-points): from 10 s (bands at 263 k-points) to 23 s (bands at 320 k-points) on 16 vCPUs, summing to 77 s.", "BoltzTraP2, band interpolation and Boltzmann transport (10 atoms, 8 bands, 687 irreducible k-points): 36 s on 4 vCPUs (AMD EPYC).", "Together these used 25 vCPU-minutes."]}}